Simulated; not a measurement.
{"formula": "MnAuBr6", "space_group": "C2/m", "property": "band gap", "method": {"name": "HSE06, without phonons or spin–orbit coupling, but for the values that name the coupling", "program": "dft", "known_error": "We have no test on such magnets, and in our tests on 44 magnetic insulators of 3d metals HSE06 missed the measured gap by 0.7 eV on average."}, "notes": ["Whether the gap is direct is judged in the zone of the magnetic cell, which is twice as large as the crystal's primitive cell and folds its bands.", "HSE06 can hold up moments and open a false gap in a compound that is really a metal, as many with one d electron or a mixed valence are.", "That is with the moments along c, and is only an estimate, since a magnet's band edges may be other states in the two methods.", "The remaining notes are on the crystal's structure and ground state.", "r²SCAN+U+rVV10 can choose the wrong magnetic order, or give one to a crystal that really has none."], "values": {"band_gap_eV": 1.24, "gap_type": "indirect", "least_direct_gap_eV": 1.41, "band_gap_with_spin_orbit_eV": 1.2, "sizes_of_the_largest_moments_within_atomic_spheres_μB": {"Mn": 3.96}}, "structure": {"cell": {"a": 8.202, "b": 8.302, "c": 7.197, "beta": 101.52}, "sites": [["Mn", "2a", 0, 0, 0], ["Au", "2c", 0, 0, 0.5], ["Br", "4i", 0.2878, 0, 0.9671], ["Br", "8j", 0.0754, 0.2085, 0.289]], "relaxed_in": "r²SCAN+U+rVV10 (U = 1.7 eV on Mn)", "starting_structure": "a calculated one from the Alexandria database"}, "ground_state": {"method": "r²SCAN+U+rVV10", "program": "dft", "energy_above_hull_meV_per_atom": 68, "band_gap_eV": 0.53, "band_gap_with_spin_orbit_eV": 0.49, "magnetic_order": "antiferromagnetic"}, "notes_on_the_results": {"notes": ["The gap with spin–orbit coupling is HSE06's, less the 0.04 eV that the coupling takes from the gap in r²SCAN+U+rVV10 on this structure."]}, "run_times": {"this_property": ["HSE06 single point with band energies (16 atoms, 18 k-points, bands at 11 k-points, spin-polarised): 2.0 min on 16 vCPUs (Intel Xeon)."]}}